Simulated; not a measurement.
{"formula": "La2MgPd4P3", "space_group": "P-4m2", "property": "Bader charges", "method": {"name": "r²SCAN, with Bader's analysis of the density", "program": "our DFT code", "known_error": "In our tests on over 100 crystals, our DFT code's and VASP's mean charges of an element differed by 0.01 e in the median, and by about 0.3 e at most, in perchlorates, where our DFT code's match a calculation with all the electrons."}, "notes": ["Sites are numbered by element in the order of the structure's list, and are given only where an element's atoms differ by 0.05 e or more.", "A Bader charge is not an oxidation state: in a salt it's usually smaller, and in an alloy it also counts how the atoms share the space.", "Our own script averages the atoms' charges, and gives any maximum of the density on a bond between two like atoms of a non-metal or metalloid to those atoms.", "Electrons between the atoms, as in an electride, count as an atom's unless the density has a maximum there."], "structure": {"cell": {"a": 4.171, "c": 10.624}, "sites": [["La", "2g", 0, 0.5, 0.2682], ["Mg", "1a", 0, 0, 0], ["Pd", "1c", 0.5, 0.5, 0.5], ["Pd", "1d", 0, 0, 0.5], ["Pd", "2g", 0, 0.5, 0.8578], ["P", "1b", 0.5, 0.5, 0], ["P", "2g", 0, 0.5, 0.6328]], "relaxed_in": "r²SCAN", "starting_structure": "a calculated one from the Alexandria database"}, "values": {"mean_charges_e": {"La": 1.6, "Mg": 1.55, "Pd": -0.63, "P": -0.75}, "charges_of_unlike_sites_e": {"Pd1": -0.28, "Pd2": -0.25, "Pd3": -0.98, "P1": -0.94, "P2": -0.66}, "mean_basin_volumes_Å3": {"La": 20.9, "Mg": 6.1, "Pd": 19.8, "P": 19.2}}, "ground_state": {"method": "r²SCAN", "program": "our DFT code", "energy_above_hull_meV_per_atom": 114, "magnetic_order": "none"}, "run_times": {"this_property": ["Our DFT code, r²SCAN single point with Bader charges (10 atoms, 486 k-points): 31 s on 4 vCPUs (AMD EPYC)."]}}